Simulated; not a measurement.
{"material": "amorphous Sb₁₅Ge₉Te₅₆S₂₀", "nominal_atomic_percent": {"Ge": 9.0, "S": 20.0, "Sb": 15.0, "Te": 56.0}, "how_its_cells_were_made": "A learned potential (a NEP) cooled 6 melts of about 100 atoms (starting temperature 1200 K) at 0.7 K/ps, under 0.3 GPa, and another, PET-MAD, annealed them. VASP, in r²SCAN+rVV10 without spin, then relaxed each glass's atoms and volume at 0 K. The melts were cooled under a load, which was chosen to bring six trial glasses near their measured densities. So fast a quench leaves more disorder than a real glass has, and the composition may really crystallise or unmix.", "cell": "Number 5 of 6. One cell's values scatter about the glass's.", "atoms_in_the_cell": {"Ge": 9, "S": 20, "Sb": 14, "Te": 55}, "structure": {"method": "A learned potential's quench, last relaxed in r²SCAN+rVV10 by our DFT code.", "cubic_cell_side_angstrom": 14.826, "positions_angstrom": {"Ge": [[14.43, 1.65, 7.26], [8.94, 2.61, 12.4], [8.22, 14.72, 14.5], [7.77, 14.21, 11.06], [0.44, 6.82, 5.57], [5.32, 3.88, 0.56], [10.2, 11.7, 0.1], [6.9, 11.93, 1.48], [12.36, 12.75, 2.79]], "S": [[7.45, 14.13, 1.68], [10.23, 13.81, 14.15], [6.66, 14.16, 13.01], [10.77, 3.91, 12.39], [1.31, 2.8, 8.2], [4.86, 3.56, 7.25], [3.11, 4.27, 0.79], [13.04, 12.0, 4.77], [8.14, 10.81, 14.77], [5.24, 2.11, 14.06], [5.63, 7.15, 6.19], [0.32, 14.61, 6.31], [8.28, 5.07, 7.67], [13.58, 2.78, 5.55], [7.86, 2.05, 5.81], [2.33, 5.96, 6.32], [9.49, 0.82, 11.13], [4.76, 11.82, 0.9], [8.66, 2.09, 14.58], [10.66, 11.38, 2.29]], "Sb": [[10.28, 2.69, 5.68], [7.55, 5.82, 5.45], [0.03, 0.99, 4.06], [6.66, 10.98, 8.91], [0.87, 7.46, 12.09], [13.03, 9.59, 4.27], [9.78, 5.64, 10.84], [3.35, 1.61, 7.41], [2.81, 10.68, 10.25], [7.12, 2.85, 8.06], [14.41, 3.29, 12.42], [4.04, 6.33, 4.51], [4.64, 9.69, 14.31], [2.79, 2.08, 14.51]], "Te": [[2.41, 2.65, 4.52], [11.87, 3.8, 1.31], [6.37, 7.47, 1.71], [7.22, 8.2, 9.22], [1.7, 13.38, 2.85], [14.49, 12.32, 1.22], [4.26, 1.2, 3.04], [4.04, 1.03, 10.36], [14.57, 5.65, 13.92], [5.33, 11.38, 11.39], [3.94, 7.97, 10.13], [0.17, 6.48, 2.96], [12.3, 5.73, 3.3], [3.24, 8.89, 3.65], [1.63, 13.85, 9.61], [11.12, 14.81, 5.74], [4.01, 10.19, 7.57], [12.63, 6.82, 10.84], [6.74, 5.77, 14.27], [9.32, 7.9, 12.56], [6.16, 14.48, 8.98], [13.95, 4.56, 9.84], [14.69, 2.61, 1.19], [8.81, 11.8, 10.97], [12.59, 1.07, 9.04], [2.36, 3.23, 11.94], [11.7, 0.45, 2.71], [9.82, 8.22, 8.24], [11.69, 8.32, 13.99], [0.46, 14.2, 12.14], [10.82, 3.13, 8.43], [9.44, 7.94, 5.42], [12.99, 0.72, 0.08], [0.36, 9.41, 6.12], [1.57, 6.09, 9.7], [9.18, 7.46, 2.15], [2.09, 10.69, 13.38], [3.02, 12.01, 5.46], [13.08, 6.04, 6.72], [3.13, 7.81, 1.09], [10.81, 12.21, 9.06], [8.54, 13.94, 6.22], [7.1, 4.13, 11.45], [2.57, 13.44, 13.69], [12.03, 10.93, 13.22], [14.19, 12.33, 8.68], [9.47, 11.32, 6.82], [13.44, 8.34, 8.43], [3.65, 6.98, 12.75], [14.27, 10.38, 10.64], [14.62, 9.53, 1.91], [5.56, 12.91, 4.9], [9.33, 4.72, 2.47], [7.09, 10.84, 3.86], [6.25, 3.11, 2.89]]}}, "density": {"method": "The volume that VASP's r²SCAN+rVV10 gave after the learned potential's quench.", "known_error": "It was about 4% under the measured density in 32 chalcogenide glasses and films.", "g_per_cm3": 5.1}, "thermal_conductivity": {"method": "Calculated by the harmonic theory of Allen and Feldman, in r²SCAN+rVV10 without spin, by our plane-wave PAW DFT code. That relaxed the cell's atoms again at its volume, to 0.003 eV/Å, and found its force constants by perturbation theory, at 300 eV and Γ. They were interpolated to 4×4×4 wavevectors. The long-ranged forces of the Born charges are left out in this cell, where the filled and empty levels at that k-point, which may be a defect's, lie within 0.5 eV, and the levels there are smeared by 0.05 eV. A mode's diffusivity sums its couplings to the others by the heat flux, and we gave that sum's delta function a Gaussian's standard deviation of 0.33 meV, which is four spacings of the lower half of the modes. The modes have Bose–Einstein statistics, and the structure is frozen at every temperature. Anharmonicity, the long free paths of sound waves, any electrons' heat and a film's interfaces are left out.", "known_error": "It usually reads low, and it failed its check on changes. For about 35 chalcogenide glasses and films at room temperature, it gave a median of about 0.75 of the measured value, and 0.6 to 1.15 for eight in ten. Most bulk selenides read about 0.7, as did Ge₂Sb₂Te₅, the best-measured film, while one laboratory's films and two Te-rich glasses mostly read high. It followed the changes among bulk Ge–Ga–Se glasses, but among like tellurides it did worse than assuming none. Other temperatures are unchecked, and many such glasses soften or crystallise below 600 K.", "cautions": ["Some of these results are doubtful; see the notes after them."], "at_300_k_w_per_m_k": 0.132, "along_x_y_and_z_at_300_k_w_per_m_k": [0.147, 0.127, 0.123], "by_temperature_w_per_m_k": {"100 K": 0.124, "150 K": 0.129, "200 K": 0.131, "250 K": 0.132, "300 K": 0.132, "400 K": 0.133, "500 K": 0.133, "600 K": 0.133}, "notes_on_the_results": {"cautions": ["In this cell, some interpolated modes away from Γ are imaginary, and are left out."]}}, "run_times": ["r²SCAN+rVV10 relaxation, perturbation theory and Allen–Feldman sums in our DFT code (98 atoms): 961 s on 16 vCPUs (AMD EPYC)."]}